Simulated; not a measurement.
{"formula": "SbSCl9", "space_group": "C2/m", "property": "orbital make-up of the electronic states", "method": {"name": "r²SCAN+rVV10, with Löwdin's projections of the states", "program": "our DFT code", "known_error": "In our tests on 61 crystals, our DFT code and VASP agreed within 0.05 eV on a centre and 1 point on a share nine times in ten, but another choice of orbitals often changes a share by 10 to 60% of itself, and typically moves a centre by 0.1 eV, or by 0.3 for an early metal's d and 0.7 for a metal's p."}, "notes": ["Our DFT code projects the states on free atoms' orbitals, made orthogonal by Löwdin's method, and our own script averages over energy, so counts and shares are approximate.", "A shell's centre is the mean energy of the middle 80% of its filled states, over all its element's atoms, and its marks are the means around their 10% and 90% points. Its count includes its share of the bonds, so a formally empty shell has one too.", "Energies are from the valence-band top, and states are counted down to −17 eV. A shell may have gaps between its marks, so its centre is a mean and needn't be a level. Weight in a distant band can pull a mark far out, and the centre too.", "The shares of the highest filled and the lowest empty state are means over any states that are degenerate with them. Those within 0.3 eV can differ, since a flatter band nearby can outweigh that state.", "The rest of the states lies in shells that aren't named, such as most elements' outer s, or in no orbital, as between the atoms.", "These states are calculated without spin–orbit coupling, which would split Sb 5p.", "The remaining notes are on the crystal's structure and ground state.", "In a crystal of molecules, the gap in r²SCAN+rVV10 was typically 35 to 45% narrower than by G₀W₀ in our tests."], "values": {"filled_shells": {"Sb 5s": {"electrons_per_atom": 1.3, "centre_eV": -10.16, "lower_mark_eV": -15.3, "upper_mark_eV": -7.8}, "Sb 5p": {"electrons_per_atom": 2.2, "centre_eV": null, "lower_mark_eV": null, "upper_mark_eV": -3.7}, "S 3p": {"electrons_per_atom": 3.2, "centre_eV": null, "lower_mark_eV": null, "upper_mark_eV": -2.9}, "Cl 3p": {"electrons_per_atom": 5.3, "centre_eV": -1.79, "lower_mark_eV": -5.0, "upper_mark_eV": -0.4}}, "shares_within_0.3_eV_of_the_valence_band_top_percent": {"Cl 3p": 99, "the rest": 1}, "shares_within_0.3_eV_of_the_conduction_band_bottom_percent": {"Cl 3p": 61, "Sb 5s": 33, "S 3p": 1, "the rest": 6}, "shares_of_the_highest_filled_state_percent": {"Cl 3p": 100}, "shares_of_the_lowest_empty_state_percent": {"Cl 3p": 60, "Sb 5s": 34, "the rest": 6}}, "structure": {"cell": {"a": 12.341, "b": 7.74, "c": 13.788, "beta": 108.19}, "sites": [["Sb", "2a", 0, 0, 0], ["Sb", "2d", 0, 0.5, 0.5], ["S", "4i", 0.1513, 0, 0.7173], ["Cl", "4g", 0, 0.3042, 0], ["Cl", "4i", 0.0358, 0, 0.1821], ["Cl", "4i", 0.2031, 0, 0.0314], ["Cl", "4i", 0.2123, 0, 0.5989], ["Cl", "4i", 0.3005, 0, 0.409], ["Cl", "8j", 0.0318, 0.281, 0.3889], ["Cl", "8j", 0.2303, 0.1997, 0.8019]], "relaxed_in": "r²SCAN+rVV10", "starting_structure": "a calculated one from the Materials Project"}, "ground_state": {"method": "r²SCAN+rVV10", "program": "our DFT code", "energy_above_hull_meV_per_atom": 0, "magnetic_order": "none"}, "notes_on_the_results": {"notes": ["Part of Sb 5p lies far down, among the s bands, which pull its lower mark down to −14.1 eV, and can pull its centre too, which comes out at −7.09 eV, so neither is given as a value.", "Part of S 3p lies far down, among the s bands, which pull its lower mark down to −15.9 eV, and can pull its centre too, which comes out at −7.00 eV, so neither is given as a value."]}, "run_times": {"this_property": ["Our DFT code, r²SCAN+rVV10 single point with density of states (22 atoms, 4×4×4 k-mesh, 9×9×9 k-mesh for the density of states): 3.2 min on 16 vCPUs (Intel Xeon)."]}}